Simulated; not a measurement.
{"formula": "Fe2HBr8", "space_group": "C2/m", "property": "orbital make-up of the electronic states", "method": {"name": "r²SCAN+U+rVV10 (U = 2.5 eV on Fe), with Löwdin's projections of the states", "program": "our DFT code", "known_error": "In our tests on eleven compounds of Cr to Ni, VASP's U, which acts on other orbitals than our DFT code's, gave the d states 1 to 9 points more of the valence edge, in one made the lowest empty state another band's, and moved the d states' centre up by up to 0.4 eV and the anion's p down by up to 0.6 in the five where those were compared, while another choice of orbitals often changes a share by 10 to 60% of itself."}, "notes": ["Our DFT code projects the states on free atoms' orbitals, made orthogonal by Löwdin's method, and our own script averages over energy, so counts and shares are approximate.", "A shell's centre is the mean energy of the middle 80% of its filled states, over all its element's atoms, and its marks are the means around their 10% and 90% points. Its count includes its share of the bonds, so a formally empty shell has one too.", "Energies are from the valence-band top, and states are counted down to −12 eV, or −17 for Br 4p. A shell may have gaps between its marks, so its centre is a mean and needn't be a level. Weight in a distant band can pull a mark far out, and the centre too.", "The U lowers the filled states of the shell that it acts on and raises the empty ones, so these figures depend on its size.", "The shares of the highest filled and the lowest empty state are means over any states that are degenerate with them. Those within 0.3 eV can differ, since a flatter band nearby can outweigh that state.", "The rest of the states lies in shells that aren't named, such as most elements' outer s, or in no orbital, as between the atoms. Most metals' empty p shells aren't projected on, so their neighbours' counts and shares take in part of that weight.", "These states are calculated without spin–orbit coupling, which would split Br 4p.", "The remaining notes are on the crystal's structure and ground state.", "In our tests on five chlorides and bromides, the gap in r²SCAN with a U was up to 1.5 eV too narrow.", "r²SCAN+U+rVV10 can choose the wrong magnetic order, or give one to a crystal that really has none."], "caution": "The crystal's structure or ground state is in some doubt; see the notes after the results.", "structure": {"cell": {"a": 12.403, "b": 7.879, "c": 6.793, "beta": 99.07}, "sites": [["Fe", "4i", 0.19, 0, 0.7973], ["H", "2a", 0, 0, 0], ["Br", "4i", 0.1307, 0, 0.1242], ["Br", "4i", 0.3766, 0, 0.8389], ["Br", "8j", 0.1202, 0.2474, 0.6429]], "relaxed_in": "r²SCAN+U+rVV10 (U = 2.5 eV on Fe)", "starting_structure": "a calculated one from the Alexandria database"}, "values": {"filled_shells": {"Fe 3d": {"electrons_per_atom": 6.0, "centre_eV": -5.41, "lower_mark_eV": -6.2, "upper_mark_eV": -1.5}, "H 1s": {"electrons_per_atom": 0.6, "centre_eV": -5.3, "lower_mark_eV": -5.9, "upper_mark_eV": -4.9}, "Br 4p": {"electrons_per_atom": 5.3, "centre_eV": -1.59, "lower_mark_eV": -3.7, "upper_mark_eV": -0.4}}, "shares_within_0.3_eV_of_the_valence_band_top_percent": {"Br 4p": 97, "Fe 3d": 2, "the rest": 1}, "shares_within_0.3_eV_of_the_conduction_band_bottom_percent": {"Br 4p": 93, "Fe 3d": 5, "the rest": 1}, "shares_of_the_highest_filled_state_percent": {"Br 4p": 97, "Fe 3d": 2}, "shares_of_the_lowest_empty_state_percent": {"Br 4p": 93, "Fe 3d": 5, "the rest": 2}}, "ground_state": {"method": "r²SCAN+U+rVV10", "program": "our DFT code", "energy_above_hull_meV_per_atom": 122, "magnetic_order": "antiferromagnetic"}, "notes_on_the_results": {"notes": ["The remaining notes are on the crystal's structure and ground state.", "The electrons with a U may settle in several states, and this is the lowest that a search found in this cell."]}, "run_times": {"this_property": ["Our DFT code, r²SCAN+U+rVV10 single point with density of states (22 atoms, 90 k-points, 315-point k-mesh for the density of states, spin-polarised): 3.0 min on 16 vCPUs (Intel Xeon)."]}}